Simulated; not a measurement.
{"formula": "BaPdSn2Ge", "space_group": "I4mm", "property": "orbital make-up of the electronic states", "method": {"name": "r²SCAN, with Löwdin's projections of the states", "program": "our DFT code", "known_error": "In our tests on 61 crystals, our DFT code and VASP agreed within 0.05 eV on a centre and 1 point on a share nine times in ten, but another choice of orbitals often changes a share by 10 to 60% of itself, and typically moves a centre by 0.1 eV, or by 0.3 for an early metal's d and 0.7 for a metal's p."}, "notes": ["Our DFT code projects the states on free atoms' orbitals, made orthogonal by Löwdin's method, and our own script averages over energy, so counts and shares are approximate.", "A shell's centre is the mean energy of the middle 80% of its filled states, over all its element's atoms, and its marks are the means around their 10% and 90% points. Its count includes its share of the bonds, so a formally empty shell has one too.", "Energies are from the Fermi level, and states are counted down to −12 eV, or −17 for Ba 5p, Sn 5s, Sn 5p, Ge 4s and Ge 4p. A shell may have gaps between its marks, so its centre is a mean and needn't be a level. Weight in a distant band can pull a mark far out, and the centre too.", "Densities of states are of both spins, and are converged to about 5%, except beside narrow peaks and in dips. Those at the Fermi level are averaged over about 0.1 eV, so beside a steep edge they take in its tail.", "The rest of the states lies in shells that aren't named, such as most elements' outer s, or in no orbital, as between the atoms. Most metals' empty p shells aren't projected on, so their neighbours' counts and shares take in part of that weight.", "The empty d shell of Ba is projected on for the shares, and not for the counts.", "The d shell of Ba is wide enough to take in part of the neighbours' states, so its weight at the Fermi level can be too high.", "These states are calculated without spin–orbit coupling, which would split Ba 5p and Sn 5p."], "structure": {"cell": {"a": 4.791, "c": 11.015}, "sites": [["Ba", "2a", 0, 0, 0], ["Pd", "2a", 0, 0, 0.3596], ["Sn", "4b", 0, 0.5, 0.2452], ["Ge", "2a", 0, 0, 0.5878]], "relaxed_in": "r²SCAN", "starting_structure": "a calculated one from the Open Quantum Materials Database"}, "values": {"filled_shells": {"Ba 5p": {"electrons_per_atom": 6.0, "centre_eV": -13.75, "lower_mark_eV": -13.9, "upper_mark_eV": -12.9}, "Pd 4d": {"electrons_per_atom": 9.4, "centre_eV": -3.47, "lower_mark_eV": -4.6, "upper_mark_eV": -2.1}, "Sn 5s": {"electrons_per_atom": 1.6, "centre_eV": -7.06, "lower_mark_eV": -10.0, "upper_mark_eV": -1.8}, "Sn 5p": {"electrons_per_atom": 2.7, "centre_eV": -3.0, "lower_mark_eV": -7.9, "upper_mark_eV": -0.6}, "Ge 4s": {"electrons_per_atom": 1.6, "centre_eV": -8.3, "lower_mark_eV": -10.3, "upper_mark_eV": -3.9}, "Ge 4p": {"electrons_per_atom": 3.0, "centre_eV": -2.79, "lower_mark_eV": -7.1, "upper_mark_eV": -0.7}}, "states_at_the_fermi_level_per_eV_per_atom": 0.32, "mean_states_per_eV_per_atom_in_ranges_from_the_fermi_level": {"−1.5 to 0 eV": 0.45, "−0.3 to 0 eV": 0.31, "0 to 0.3 eV": 0.33, "0 to 1.5 eV": 0.32}, "shares_at_the_fermi_level_percent": {"Sn 5p": 39, "Ge 4p": 22, "Ba 5d": 15, "Pd 4d": 10, "Sn 5s": 7, "Ge 4s": 2, "the rest": 6}, "states_at_the_fermi_level_per_eV_per_atom_of_its_element": {"Ba 5d": 0.23, "Pd 4d": 0.17, "Sn 5s": 0.055, "Sn 5p": 0.31, "Ge 4s": 0.029, "Ge 4p": 0.36}}, "ground_state": {"method": "r²SCAN", "program": "our DFT code", "energy_above_hull_meV_per_atom": 2, "magnetic_order": "none"}, "notes_on_the_results": {"notes": ["Within 1.5 eV of the Fermi level the density of states, per eV and atom and averaged over about 0.1 eV, is highest (0.78) at the upper end of that range. Within 1.5 eV of the Fermi level it is lowest (0.18) at +0.75 eV."]}, "run_times": {"this_property": ["Our DFT code, r²SCAN single point with density of states, 2 runs (5 atoms, 8×8×8 k-mesh, 15×15×15 k-mesh for the density of states): 59 to 64 s each on 4 vCPUs (AMD EPYC).", "Of these, the runs added for the analysis of the shells (methods run: r²SCAN) used 4.3 vCPU-minutes.", "Of these, the runs added for the analysis of the Fermi level (methods run: r²SCAN) used 3.9 vCPU-minutes.", "A calculation may also rest on runs that weren't added for it."]}}